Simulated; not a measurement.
{"material": "amorphous Ge₃₂Sb₂₇Te₄₁", "nominal_atomic_percent": {"Ge": 32.0, "Sb": 27.0, "Te": 41.0}, "how_its_cells_were_made": "A learned potential (a NEP) cooled 6 melts of about 100 atoms (starting temperature 1200 K) at 0.7 K/ps, under 0.3 GPa, and another, PET-MAD, annealed them. VASP, in r²SCAN+rVV10 without spin, then relaxed each glass's atoms and volume at 0 K. The melts were cooled under a load, which was chosen to bring six trial glasses near their measured densities. So fast a quench leaves more disorder than a real glass has, and the composition may really crystallise or unmix.", "cell": "Number 1 of 6. One cell's values scatter about the glass's.", "atoms_in_the_cell": {"Ge": 31, "Sb": 26, "Te": 40}, "structure": {"method": "A learned potential's quench, last relaxed in r²SCAN+rVV10 by our DFT code.", "cubic_cell_side_angstrom": 14.581, "positions_angstrom": {"Ge": [[4.78, 11.93, 10.55], [10.76, 13.57, 5.94], [2.67, 14.07, 2.11], [8.0, 14.17, 13.63], [8.79, 10.88, 7.19], [11.83, 12.08, 10.16], [9.01, 14.06, 2.73], [10.78, 9.51, 7.94], [14.07, 12.3, 3.88], [13.87, 7.94, 0.02], [4.6, 1.44, 10.31], [1.72, 0.4, 6.48], [11.3, 4.31, 1.05], [7.06, 9.19, 7.52], [13.6, 3.82, 0.13], [14.37, 4.18, 7.44], [1.26, 13.57, 10.28], [4.35, 6.08, 6.18], [9.62, 3.19, 14.18], [11.98, 4.33, 10.18], [12.62, 14.19, 4.44], [4.03, 7.9, 9.36], [6.61, 7.21, 6.04], [9.1, 6.07, 3.73], [4.15, 3.59, 6.97], [0.58, 9.56, 1.47], [9.61, 1.4, 10.58], [7.51, 8.22, 9.7], [5.59, 7.3, 1.92], [13.53, 10.33, 5.23], [10.38, 13.11, 13.81]], "Sb": [[2.75, 5.18, 14.35], [0.43, 10.6, 7.57], [14.21, 1.59, 5.07], [1.98, 12.62, 14.53], [5.37, 14.26, 2.28], [3.78, 2.59, 0.45], [11.26, 9.68, 3.92], [8.84, 5.15, 12.48], [9.35, 11.67, 4.71], [6.69, 14.58, 6.81], [3.18, 10.22, 1.07], [13.12, 9.72, 9.59], [1.67, 1.95, 2.3], [8.04, 12.89, 8.81], [3.81, 8.19, 12.09], [14.25, 1.19, 0.36], [12.4, 2.44, 7.11], [3.53, 10.55, 3.98], [6.14, 12.48, 0.09], [14.27, 10.48, 12.33], [5.18, 3.5, 2.92], [12.98, 6.18, 3.93], [0.64, 4.3, 12.53], [1.99, 12.92, 4.39], [8.53, 7.32, 14.44], [10.67, 14.0, 8.63]], "Te": [[4.02, 1.86, 4.99], [10.02, 7.77, 9.81], [0.72, 5.03, 5.19], [1.98, 2.95, 8.46], [11.61, 5.68, 12.4], [9.01, 11.7, 1.09], [10.61, 7.78, 5.88], [2.21, 10.97, 10.48], [4.08, 13.89, 8.73], [7.37, 5.27, 1.52], [13.3, 2.01, 9.84], [4.68, 10.12, 8.0], [11.22, 1.74, 12.75], [0.15, 5.72, 1.66], [6.96, 8.59, 3.82], [6.02, 6.12, 9.25], [3.75, 5.92, 3.52], [13.44, 6.09, 8.89], [10.98, 6.93, 1.26], [7.08, 1.36, 11.75], [1.45, 1.51, 12.73], [13.51, 11.63, 1.46], [6.6, 9.28, 11.9], [2.27, 7.02, 7.62], [9.1, 1.05, 5.56], [5.78, 12.29, 4.22], [9.59, 3.8, 9.29], [0.57, 8.63, 3.97], [9.85, 11.29, 11.76], [4.63, 5.47, 12.3], [4.13, 13.62, 12.92], [14.41, 13.35, 7.87], [13.45, 13.31, 11.86], [6.23, 2.52, 8.36], [11.07, 3.88, 3.68], [0.67, 7.51, 12.35], [7.81, 4.91, 5.84], [11.5, 0.33, 2.2], [7.99, 1.54, 0.92], [11.71, 9.57, 13.34]]}}, "density": {"method": "The volume that VASP's r²SCAN+rVV10 gave after the learned potential's quench.", "known_error": "It was about 4% under the measured density in 32 chalcogenide glasses and films.", "g_per_cm3": 5.64}, "thermal_conductivity": {"method": "Calculated by the harmonic theory of Allen and Feldman, in r²SCAN+rVV10 without spin, by our plane-wave PAW DFT code. That relaxed the cell's atoms again at its volume, to 0.003 eV/Å, and found its force constants by perturbation theory, at 300 eV and Γ. They were interpolated to 4×4×4 wavevectors. The long-ranged forces of the Born charges are left out in this cell, where the filled and empty levels at that k-point, which may be a defect's, lie within 0.5 eV, and the levels there are smeared by 0.05 eV. A mode's diffusivity sums its couplings to the others by the heat flux, and we gave that sum's delta function a Gaussian's standard deviation of 0.31 meV, which is four spacings of the lower half of the modes. The modes have Bose–Einstein statistics, and the structure is frozen at every temperature. Anharmonicity, the long free paths of sound waves, any electrons' heat and a film's interfaces are left out.", "known_error": "It usually reads low, and it failed its check on changes. For about 35 chalcogenide glasses and films at room temperature, it gave a median of about 0.75 of the measured value, and 0.6 to 1.15 for eight in ten. Most bulk selenides read about 0.7, as did Ge₂Sb₂Te₅, the best-measured film, while one laboratory's films and two Te-rich glasses mostly read high. It followed the changes among bulk Ge–Ga–Se glasses, but among like tellurides it did worse than assuming none. Other temperatures are unchecked, and many such glasses soften or crystallise below 600 K.", "at_300_k_w_per_m_k": 0.145, "along_x_y_and_z_at_300_k_w_per_m_k": [0.154, 0.132, 0.148], "by_temperature_w_per_m_k": {"100 K": 0.136, "150 K": 0.141, "200 K": 0.143, "250 K": 0.144, "300 K": 0.145, "400 K": 0.145, "500 K": 0.146, "600 K": 0.146}}, "run_times": ["r²SCAN+rVV10 relaxation, perturbation theory and Allen–Feldman sums in our DFT code (97 atoms): 1,127 s on 16 vCPUs (AMD EPYC)."]}